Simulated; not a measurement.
{"series": "Capture at the (-1/-2) level of defects on a site of Y in bixbyite Y₂O₃", "what_changes": "the atom that is put in", "about": "These values are gathered from the members' own records, and the series may have further members that aren't given here. A pair of members is compared in the methods that have both. The methods disagree on it if two put it in opposite orders, each by more than any stated margin, and it's otherwise too close to tell if one is within that margin. Signs are counted likewise. A percentage is null where the mean size is within the margin. Agreement between methods doesn't show that they're right.", "quantities": [{"quantity": "the level above the valence band, in eV", "methods_and_checks": ["DFT, in supercells of 120 to 224 sites, with the screened hybrid HSE06, r²SCAN with 1/ε∞ of exact exchange (DD-r²SCAN), the middle-range hybrid HISS and plain r²SCAN. Each has its own band edges and its own curves, along the line between the two charges' minima. A small v is a vacancy. HSE06's levels passed their lab check, missing 55 measured ones, mostly in Si, Ge and GaN, by 0.13 eV on average (10% of the gap), while HISS's and r²SCAN's failed it. HSE06's differences within a host missed by 0.14 eV, nearly their own mean size, its only three in oxides were about 0.4 eV too shallow, and no gate oxide or silicon nitride was checked."], "members": [{"member": "Co_Y", "note": "It lies on site 2 of Y's 2 kinds (6 O at a mean 2.28 Å in the crystal). Its own record has further notes.", "HSE06": 4.95, "DD-r²SCAN": 5.96, "HISS": 5.71, "r²SCAN": 3.93}, {"member": "Cu_Y", "note": "It lies on site 2 of Y's 2 kinds (6 O at a mean 2.28 Å in the crystal). Its own record has further notes. In Cu_Y(-2), Cu has left its site.", "HSE06": 3.48, "DD-r²SCAN": 4.48, "HISS": 4.1, "r²SCAN": 2.68}, {"member": "Zn_Y", "note": "It lies on site 2 of Y's 2 kinds (6 O at a mean 2.28 Å in the crystal). -2 is never the stable charge. Its own record has further notes. In Zn_Y(-2), Zn has left its site. It's outside the gap in r²SCAN.", "HSE06": 5.54, "HISS": 6.27}, {"member": "Sn_Y", "note": "It lies on site 1 of Y's 2 kinds (6 O at a mean 2.28 Å in the crystal). -2 is never the stable charge.", "HSE06": 5.38, "DD-r²SCAN": 6.1, "HISS": 6.05, "r²SCAN": 4.64}, {"member": "Sb_Y", "note": "It lies on site 2 of Y's 2 kinds (6 O at a mean 2.28 Å in the crystal). -1 is never the stable charge.", "HSE06": 4.2, "DD-r²SCAN": 4.94, "HISS": 4.82, "r²SCAN": 3.51}], "agreement": {"margin": 0.03, "all methods": {"on_each_member's_sign": {"agree": 5, "disagree": 0}, "on_each_pair's_order": {"agree": 10, "disagree": 0}}, "HISS against HSE06": {"on_each_member's_sign": {"agree": 5, "disagree": 0}, "on_each_pair's_order": {"agree": 10, "disagree": 0}, "mean_difference": 0.68, "mean_absolute_difference_as_percent_of_the_mean_size": 14.4, "mean_absolute_difference_in_changes_between_members_as_percent_of_their_mean_size": 7.4}, "DD-r²SCAN against HSE06": {"on_each_member's_sign": {"agree": 4, "disagree": 0}, "on_each_pair's_order": {"agree": 6, "disagree": 0}, "mean_difference": 0.868, "mean_absolute_difference_as_percent_of_the_mean_size": 19.3, "mean_absolute_difference_in_changes_between_members_as_percent_of_their_mean_size": 17.5}, "r²SCAN against HSE06": {"on_each_member's_sign": {"agree": 4, "disagree": 0}, "on_each_pair's_order": {"agree": 6, "disagree": 0}, "mean_difference": -0.813, "mean_absolute_difference_as_percent_of_the_mean_size": 18.0, "mean_absolute_difference_in_changes_between_members_as_percent_of_their_mean_size": 16.3}}}, {"quantity": "the mean of the two charges' relaxation energies, in eV", "methods_and_checks": ["DFT, in supercells of 120 to 224 sites, with the screened hybrid HSE06, r²SCAN with 1/ε∞ of exact exchange (DD-r²SCAN), the middle-range hybrid HISS and plain r²SCAN. Each has its own band edges and its own curves, along the line between the two charges' minima. A small v is a vacancy. These missed their lab check: 20 in HSE06, mostly in GaN, were too large by 0.17 eV on average (53% of their mean), as an offset and not a factor, though changes within a host were good to 28%."], "members": [{"member": "Co_Y", "note": "It lies on site 2 of Y's 2 kinds (6 O at a mean 2.28 Å in the crystal). Its own record has further notes. r²SCAN's rests on an extended curve.", "HSE06": 1.52, "DD-r²SCAN": 1.62, "HISS": 1.58, "r²SCAN": 1.43}, {"member": "Cu_Y", "note": "It lies on site 2 of Y's 2 kinds (6 O at a mean 2.28 Å in the crystal). Its own record has further notes. In Cu_Y(-2), Cu has left its site.", "HSE06": 1.59, "DD-r²SCAN": 1.67, "HISS": 1.69, "r²SCAN": 1.45}, {"member": "Zn_Y", "note": "It lies on site 2 of Y's 2 kinds (6 O at a mean 2.28 Å in the crystal). -2 is never the stable charge. Its own record has further notes. In Zn_Y(-2), Zn has left its site. HSE06's and HISS's rest on an extended curve."}, {"member": "Sn_Y", "note": "It lies on site 1 of Y's 2 kinds (6 O at a mean 2.28 Å in the crystal). -2 is never the stable charge. HSE06's, DD-r²SCAN's, HISS's and r²SCAN's rest on an extended curve.", "HSE06": 1.3, "DD-r²SCAN": 1.53, "HISS": 1.48, "r²SCAN": 1.24}, {"member": "Sb_Y", "note": "It lies on site 2 of Y's 2 kinds (6 O at a mean 2.28 Å in the crystal). -1 is never the stable charge.", "HSE06": 1.12, "DD-r²SCAN": 1.15, "HISS": 1.18, "r²SCAN": 1.06}]}, {"quantity": "the classical barrier to capturing an electron, in eV, where the level is in the gap and the curves give one under 2.5", "methods_and_checks": ["DFT, in supercells of 120 to 224 sites, with the screened hybrid HSE06, r²SCAN with 1/ε∞ of exact exchange (DD-r²SCAN), the middle-range hybrid HISS and plain r²SCAN. Each has its own band edges and its own curves, along the line between the two charges' minima. A small v is a vacancy. These missed their lab check: half of 16 in HSE06 were 0.12 to 2.3 eV where the measured activation energy is under 0.09, so a high one doesn't show that the real capture is slow."], "members": [{"member": "Co_Y", "note": "It lies on site 2 of Y's 2 kinds (6 O at a mean 2.28 Å in the crystal). Its own record has further notes. r²SCAN's rests on an extended curve."}, {"member": "Cu_Y", "note": "It lies on site 2 of Y's 2 kinds (6 O at a mean 2.28 Å in the crystal). Its own record has further notes. In Cu_Y(-2), Cu has left its site.", "HSE06": 0.09, "HISS": 0.09, "r²SCAN": 0.08}, {"member": "Zn_Y", "note": "It lies on site 2 of Y's 2 kinds (6 O at a mean 2.28 Å in the crystal). -2 is never the stable charge. Its own record has further notes. In Zn_Y(-2), Zn has left its site. HSE06's and HISS's rest on an extended curve."}, {"member": "Sn_Y", "note": "It lies on site 1 of Y's 2 kinds (6 O at a mean 2.28 Å in the crystal). -2 is never the stable charge. DD-r²SCAN's rests on an extended curve."}, {"member": "Sb_Y", "note": "It lies on site 2 of Y's 2 kinds (6 O at a mean 2.28 Å in the crystal). -1 is never the stable charge.", "HSE06": 0.01, "DD-r²SCAN": 0.09, "HISS": 0.03, "r²SCAN": 0.0}]}, {"quantity": "the classical barrier to capturing a hole, in eV, where the level is in the gap and the curves give one under 2.5", "methods_and_checks": ["DFT, in supercells of 120 to 224 sites, with the screened hybrid HSE06, r²SCAN with 1/ε∞ of exact exchange (DD-r²SCAN), the middle-range hybrid HISS and plain r²SCAN. Each has its own band edges and its own curves, along the line between the two charges' minima. A small v is a vacancy. These missed their lab check: half of 16 in HSE06 were 0.12 to 2.3 eV where the measured activation energy is under 0.09, so a high one doesn't show that the real capture is slow."], "members": [{"member": "Co_Y", "note": "It lies on site 2 of Y's 2 kinds (6 O at a mean 2.28 Å in the crystal). Its own record has further notes. HSE06's is over 2.5. r²SCAN's rests on an extended curve."}, {"member": "Cu_Y", "note": "It lies on site 2 of Y's 2 kinds (6 O at a mean 2.28 Å in the crystal). Its own record has further notes. In Cu_Y(-2), Cu has left its site. HISS's and r²SCAN's rest on an extended curve."}, {"member": "Zn_Y", "note": "It lies on site 2 of Y's 2 kinds (6 O at a mean 2.28 Å in the crystal). -2 is never the stable charge. Its own record has further notes. In Zn_Y(-2), Zn has left its site. HSE06's is over 2.5."}, {"member": "Sn_Y", "note": "It lies on site 1 of Y's 2 kinds (6 O at a mean 2.28 Å in the crystal). -2 is never the stable charge. HSE06's is over 2.5."}, {"member": "Sb_Y", "note": "It lies on site 2 of Y's 2 kinds (6 O at a mean 2.28 Å in the crystal). -1 is never the stable charge. HSE06's is over 2.5."}]}]}